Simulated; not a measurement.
{"formula": "TaAlGe", "space_group": "C2/c", "property": "plasma frequency and Fermi velocity", "method": {"name": "r²SCAN", "program": "The DFT code and BoltzTraP2 26.3.1", "known_error": "In our tests on 28 metals, its plasma frequencies missed the measured ones by 13% in the median and were mostly too high, most of all in the magnets Fe and FeSn, at 1.7 and 2.6 times the measured."}, "notes": ["BoltzTraP2 interpolated the bands from 595 irreducible k-points. The sums over the Fermi surface are at 300 K, without spin–orbit coupling. The plasma frequency is Drude's, unscreened. All electrons are taken to have one mean free path λ, which isn't calculated. Correlations that make electrons heavier are left out."], "caution": "The crystal's structure or ground state is in some doubt; see the notes after the results.", "structure": {"cell": {"a": 5.069, "b": 8.555, "c": 5.116, "beta": 119.11}, "sites": [["Ta", "4e", 0, 0.1156, 0.25], ["Al", "4e", 0, 0.7769, 0.25], ["Ge", "4e", 0, 0.4467, 0.25]], "relaxed_in": "r²SCAN", "starting_structure": "a calculated one from the Alexandria database"}, "values": {"plasma_frequency_eV": 4.42, "rms_fermi_velocity_1e5_m_per_s": 6.37, "resistivity_times_mean_free_path_1e-16_ohm_m2": 17.1, "lowest_plasma_frequency_eV": 4.32, "highest_plasma_frequency_eV": 4.54, "resistivity_times_mean_free_path_along_best_axis_1e-16_ohm_m2": 16.6, "resistivity_times_mean_free_path_along_worst_axis_1e-16_ohm_m2": 17.8}, "ground_state": {"method": "r²SCAN", "program": "dft", "energy_above_hull_meV_per_atom": 99, "magnetic_order": "none"}, "notes_on_the_results": {"notes": ["The plasma frequency is 4.54 eV at 8° from [101], 4.39 along b and 4.32 at 9° from [10−1], with a root mean square of 4.42. On their own k-mesh, these sums have 0.30 states per eV and atom at the Fermi level.", "The resistivity times λ is 16.6 × 10⁻¹⁶ Ω m² at 3° from c, 16.8 at 3° from the normal to the bc plane and 17.8 along b, with a harmonic mean of 17.1.", "The remaining notes are on the crystal's structure and ground state.", "Another structure of this formula, one from OQMD in space group Fdd2, lies 82 meV per atom below the crystal."]}, "run_times": {"this_property": ["r²SCAN single point with band energies, 3 runs (6 atoms, 8×8×8 k-mesh): from 9 s (bands at 595 k-points) to 10 s (bands at 230 k-points) on 16 vCPUs (Intel Xeon), summing to 28 s.", "BoltzTraP2, band interpolation and Boltzmann transport, 2 runs (6 atoms, 4 bands): 9 s (230 irreducible k-points) and 11 s (595 irreducible k-points) on 4 vCPUs (Intel Xeon).", "Together these used 8.8 vCPU-minutes."]}}